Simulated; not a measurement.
{"formula": "Sr2Ir3AuSb4", "space_group": "P-4m2", "property": "band gap", "method": {"name": "HSE06, without phonons or spin–orbit coupling, but for the values that name the coupling", "program": "dft", "known_error": "In our tests HSE06 closed several narrow gaps, of up to 0.3 eV, and an optical one of 0.75 eV. A zero can also be false where the real crystal has a lower symmetry."}, "structure": {"cell": {"a": 4.691, "c": 10.424}, "sites": [["Sr", "2g", 0, 0.5, 0.25], ["Ir", "1a", 0, 0, 0], ["Ir", "2g", 0, 0.5, 0.6159], ["Au", "1b", 0.5, 0.5, 0], ["Sb", "1c", 0.5, 0.5, 0.5], ["Sb", "1d", 0, 0, 0.5], ["Sb", "2g", 0, 0.5, 0.8661]], "relaxed_in": "r²SCAN", "starting_structure": "a calculated one from the Alexandria database"}, "values": {"band_gap_eV": 0.0, "band_gap_with_spin_orbit_eV": 0.0}, "ground_state": {"method": "r²SCAN", "program": "dft", "energy_above_hull_meV_per_atom": 107, "band_gap_eV": 0.0, "band_gap_with_spin_orbit_eV": 0.0, "magnetic_order": "none"}, "notes_on_the_results": {"notes": ["When HSE06 is made self-consistent with spin–orbit coupling, there is still no gap."]}, "run_times": {"this_property": ["HSE06 single point with band energies (10 atoms, 64 k-points, bands at 5 k-points): 28 s on 16 vCPUs (Intel Xeon).", "r²SCAN+SOC single point with band energies (10 atoms, 128 k-points, with a search for the band edges over many further k-points): 1.8 min on 16 vCPUs (Intel Xeon).", "HSE06+SOC single point with band energies (10 atoms, 64 k-points, bands at 3 k-points): 4.0 min on 32 vCPUs (AMD EPYC).", "Together these used 2.7 vCPU-hours."]}}